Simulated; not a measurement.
{"formula": "KCuCdF6", "space_group": "Imma", "property": "altermagnetism and spin splitting", "method": {"name": "r²SCAN", "program": "dft", "known_error": "Its classing of a given order agreed with a second analysis for all 137 antiferromagnets in our tests, and r²SCAN overstated the largest splitting by 40% in the one metal that we set against photoemission (Yang et al., arXiv:2405.12575)."}, "notes": ["The remaining notes are on the crystal's structure and ground state.", "r²SCAN can choose the wrong magnetic order, or give one to a crystal that really has none."], "caution": "The crystal's structure or ground state is in some doubt; see the notes after the results.", "values": {"is_altermagnet": true, "largest_spin_moment_within_a_sphere_μB": 1.17, "wave_type": "d", "mean_splitting_in_the_top_1_eV_of_filled_states_eV": 0.017, "mean_splitting_in_the_bottom_1_eV_of_empty_states_eV": 0.011, "largest_splitting_in_those_filled_states_eV": 0.099, "is_clearly_below_other_sorts_of_order": true, "best_other_order_less_best_altermagnet_meV_per_magnetic_atom": 4.6}, "structure": {"cell": {"a": 7.309, "b": 7.171, "c": 9.865}, "sites": [["K", "4e", 0, 0.25, 0.6559], ["Cu", "4a", 0, 0, 0], ["Cd", "4c", 0.25, 0.25, 0.25], ["F", "4e", 0, 0.25, 0.0555], ["F", "4e", 0, 0.25, 0.3656], ["F", "16j", 0.1804, 0.0307, 0.8672]], "relaxed_in": "r²SCAN", "starting_structure": "a calculated one from the Alexandria database"}, "ground_state": {"method": "r²SCAN", "program": "dft", "energy_above_hull_meV_per_atom": 14, "magnetic_order": "antiferromagnetic"}, "notes_on_the_results": {"notes": ["In the calculated order, spins are opposed in all of the Cu–Cu pairs at 3.59 Å. The real crystal's pattern can be another.", "It is an altermagnet, of d-wave type. No translation or inversion takes one spin's atoms to the other's, but a twofold rotation does. So the two spins' bands are split, with a sign that changes across two surfaces through Γ. Of the orders that were searched, the best that isn't an altermagnet lies 4.6 meV per Cu higher. That compares the best order of each sort on the structure and k-points of the search's rougher runs, and so leaves out what each gains by relaxing. An order that alternates from cell to cell is no altermagnet. For each of the 4 distinct ways to double the cell, the one that is most like this order was also run, with no atom moved from this order's own relaxed structure. The lowest of those, which alternates across the (101) planes, lies 5 meV per Cu higher. The energy that is given for the best other order counts the lowest of the doubled cells too.", "The splittings leave out spin–orbit coupling, and are between each band and the same band of the other spin at its k-point. A mean splitting is over a mesh of 251 k-points that is skewed to keep off the planes where symmetry allows no splitting. The largest splitting found in the top 1 eV of the filled states is 0.099 eV, between −0.10 and 0.00 eV from the valence top, at the zone-boundary point k = (0, 0.5, 0.5). Bands are paired in order of energy, which understates a splitting where they cross. Here k is in the reciprocal axes of the conventional cell.", "The remaining notes are on the crystal's structure and ground state.", "Without a U, the gap in r²SCAN of a compound with moments on an open d shell can be several times too narrow."]}, "run_times": {"this_property": ["r²SCAN single point with band energies (18 atoms, 144 k-points, bands at 125 k-points, spin-polarised): 16 s on 16 vCPUs (AMD EPYC).", "r²SCAN single point, 5 runs (spin-polarised): from 6 s (18 atoms, 4×4×4 k-mesh) to 18 s (36 atoms, 32 k-points) on 16 vCPUs, summing to 56 s.", "Together these used 19 vCPU-minutes."]}}